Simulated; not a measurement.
{"formula": "Li2PO2N", "space_group": "Cmc2_1", "property": "piezoelectric response", "method": {"name": "r²SCAN, from the Berry phases and stresses of strained cells, the Born charges and the vibrations at Γ, at 0 K", "program": "dft", "known_error": "In our tests of r²SCAN on three crystals like wurtzite, d₃₃ was 2 to 20% from the measured one, and a soft crystal's coefficients, or those whose electrons' and atoms' parts largely cancel, can be much further off."}, "notes": ["The coefficients are the independent ones of one domain, in Voigt's notation, with x along a and y in the plane of a and b. e is for a held strain, and d for a free crystal. Both change sign in the inverted crystal.", "The remaining notes are on the crystal's structure and ground state.", "The gap in r²SCAN is typically 20 to 30% too narrow, by our tests."], "values": {"largest_longitudinal_e_C_per_m2": 0.9, "largest_longitudinal_d_pC_per_N": 5.0, "largest_shear_d_pC_per_N": 6.6, "size_of_hydrostatic_d_pC_per_N": 0.4, "largest_longitudinal_g_mV_m_per_N": 66.6, "largest_thickness_coupling_k2_percent": 4.9, "largest_shear_thickness_coupling_k2_percent": 5.0, "largest_clamped_film_e31f_C_per_m2": 0.61, "largest_harvesting_figure_GPa": 5.2, "e_C_per_m2": {"e15": -0.19, "e24": -0.13, "e31": -0.33, "e32": -0.41, "e33": 0.9}, "d_pC_per_N": {"d15": -3.5, "d24": -1.6, "d31": -2.2, "d32": -3.1, "d33": 5.0}, "elastic_constants_GPa": {"C11": 179, "C12": 42.8, "C13": 40.8, "C22": 183, "C23": 51.1, "C33": 230, "C44": 86.0, "C55": 54.5, "C66": 39.5}}, "structure": {"cell": {"a": 9.012, "b": 5.384, "c": 4.701}, "sites": [["Li", "8b", 0.1663, 0.1585, 0], ["P", "4a", 0, 0.3448, 0.498], ["O", "8b", 0.1397, 0.1931, 0.4158], ["N", "4a", 0, 0.385, 0.8423]], "relaxed_in": "r²SCAN", "starting_structure": "a calculated one from the Materials Project"}, "ground_state": {"method": "r²SCAN", "program": "dft", "energy_above_hull_meV_per_atom": 0, "magnetic_order": "none"}, "notes_on_the_results": {"notes": ["The longitudinal e is largest in size along c, at +0.90 C/m². Of that, −0.32 comes from the electrons with the atoms held, and +1.22 from the atoms' shifts, to which the vibration at 349 cm⁻¹ (84% Li, by kinetic energy) gives +0.63.", "A plate's most nearly longitudinal thickness vibration has a coupling k² of up to 4.9%, with the plate's normal along c. Along it, the static permittivity with the cell held is 7.7, and the stiffness against stretching is 230 GPa. A shear thickness vibration's k² is up to 5.0%, with the normal along (x, y, z) = (0.00, 0.60, 0.80). Its motion is along (x, y, z) = (0.00, 0.85, −0.53), with an e of 0.50 C/m² in size and a stiffness at zero field of 77.9 GPa. The static permittivity along that normal is 7.0.", "In a film that its substrate holds in the plane, the transverse coefficient e₃₁,f, which is the charge on its faces for a stretch in the plane, is up to 0.61 C/m² in size, with the film's normal along c. With that normal, e₃₁,f is −0.61 C/m² for a stretch along (x, y, z) = (0.00, 1.00, 0.00), against −0.49 for one across that. Of the −0.61, +0.38 comes from the electrons with the atoms held, and −0.99 from the atoms' shifts, to which the vibration at 1046 cm⁻¹ (84% N and 15% P, by kinetic energy) gives −0.67. The harvesting figure e₃₁,f²/ε is up to 5.2 GPa, with the normal along c, where the film's relative permittivity is 8.1.", "In size, the largest longitudinal d is 5.0 pC/N, along c. The largest voltage coefficient g of a plate with electrodes on its faces, which is d over the free crystal's permittivity, both along its normal, is 66.6 mV m/N, along c. The largest shear coefficient of any cut is 6.6 pC/N in size, with the field along (x, y, z) = (0.00, 0.55, 0.83), and the shear in a plane that contains the field. The hydrostatic coefficient, which is the polarisation that an equal pressure on all sides gives, is 0.4 pC/N in size. For a field along the polar axis, in whichever sense gives the larger result, the least of the three principal strain coefficients is −3.1 pC/N."]}, "run_times": {"this_property": ["r²SCAN DFPT Γ-point phonons, permittivity and Born charges with their ground state (12 atoms, 96 k-points, further k-points of its own for the field's response): 19 s on 16 vCPUs (AMD EPYC).", "r²SCAN single point with Berry-phase polarisation, 7 runs (12 atoms, 150 k-points): 9 to 11 s each on 4 vCPUs (AMD EPYC), summing to 70 s.", "Together these used 9.7 vCPU-minutes."]}}